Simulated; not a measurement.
{"material": "amorphous SiO₂/largely crystalline HfO₂ with an oxide layer of 75% Ti and 25% Ge", "family": "dipole layers between amorphous silica and largely crystalline hafnia", "design": {"dopant": "Ti", "codopant": "Ge", "share": 25}, "added_cations_1e14_per_cm2": {"Ge": 1.81, "Ti": 5.44}, "method": "Learned potentials made this structure. NEP89 quenched the two films, and PET-MAD relaxed them, and then, with every mass set to 25 u, melted the middle of the stack at 5000 K, held it at 3200 K for 4.5 ps, cooled it to 1400 K in 9 ps and then to 100 K, and relaxed it. r²SCAN at 500 eV (PAW, Γ point, dipole correction) then relaxed it for up to 12 steps, towards 0.12 eV/Å. Atoms tagged 0 stayed where the potentials put them, and those tagged 2 moved as one body. The undoped stacks' and crystalline oxides' values were calculated beforehand in the DFT code, with the same PAW files. A threshold shift is the vacuum step of a blank, which is the same stack with a layer of HfO₂, less this stack's.", "check_against_measurements": "This method missed its check: for six elements, differences between mean shifts were 0.32 V off, where 0.25 was allowed and predicting no change gives 0.44. That supports a large change's direction, and not its size. The other quantities are unchecked. No measured shift was compared for Ge. Measured with Ti alone, in other stacks: about +0.25 V for 1 nm of its oxide (Maeng et al., Applied Physics Letters 96, 082905, 2010).", "limits": "There is no silicon channel, gate metal or fixed charge, and the layer was put at the interface by hand. The potentials have no explicit long-range electrostatics. PET-MAD's energies favour large dipoles more than r²SCAN's do, so it probably exaggerates differences between layers. The slab's free faces can set its gap. The melt's height is fixed by an assumed volume for each oxide, which the added thickness mostly repeats.", "note": "This is one small glass. Its step scatters from glass to glass by 0.6 to 1.2 V, depending on the layer, so only the mean of many is a prediction. A state's shares are as the DFT code divides it among the atoms, and another division would give other shares.", "zero_of_the_shifts": "The blank only adds HfO₂ to HfO₂, which should shift nothing, yet its vacuum step lies 0.26 ± 0.05 V from that of the stack with no layer, for an unknown cause. So the zero of these shifts is unsure by about that much, and those from the blank were mostly more negative than the measured ones. This layer's mean shift is negative from the blank and positive from the stack with no layer, so the calculation doesn't show which way it moves a threshold.", "threshold_shift_of_all_cells_V": {"mean": -0.078, "standard_error": 0.054, "cells": 124, "mean_from_the_stack_with_no_layer": 0.187}, "r2SCAN": {"vacuum_step_hafnia_less_silica_eV": -1.09, "slab_gap_eV": 2.844, "highest_filled_state_shares": {"O": 0.93, "Si": 0.0, "Hf": 0.06, "Ti": 0.0, "Ge": 0.0}, "lowest_empty_state_shares": {"O": 0.2, "Si": 0.01, "Hf": 0.0, "Ti": 0.78, "Ge": 0.01}, "threshold_shift_V": -0.298, "largest_force_left_eV_per_angstrom": 0.119, "dopants": {"Ge": {"effective_coordination_number": 4.27, "oxygen_bond_angstrom": 1.788, "share_of_its_oxygens_on_Si": 0.12, "share_of_its_oxygens_on_Hf": 0.75}, "Ti": {"effective_coordination_number": 4.04, "oxygen_bond_angstrom": 1.836, "share_of_its_oxygens_on_Si": 0.37, "share_of_its_oxygens_on_Hf": 0.37}}, "Si_O_Si_bridges": 43, "oxygens_on_one_Si": 10, "O_O_bonds": 0}, "structure_from_the_learned_potentials": {"cell_angstrom": [10.5, 10.5, 29.0], "elements": "O O O Si O O Si Si O O O O O O Si O O Si Si O O O Si O O Si Si Si Si O O O Si Si O O O O O O O O O Si O Si O O O O O O Si Si Si O Si O Si O Si O O Si O Si Si O O O O O O O Hf O O O Hf O O O Hf O O O O Hf Hf Hf O Hf Hf Hf O Hf Hf O Hf O Hf Hf O O O Hf Hf O O O O O Hf O O O Hf O O O Hf Hf O Hf O Hf Hf O O O O O O O O O Hf O O O O O O O Ti O Ti O Ge O Ge O O O Ti O O Ti O O O O Ti O O Ti O O", "tags": "001010111011001110000110000011110101011110001100110011000111111100001100212122211211121222112121112111212212211112122212222121111112221122221212111111111111111111111111", "positions_angstrom": [[1.993, 1.491, 8.858], [4.124, 2.274, 7.462], [2.137, 7.055, 11.756], [9.264, 4.665, 5.937], [8.668, 8.987, 10.048], [5.684, 2.677, 5.43], [4.788, 9.411, 9.485], [3.976, 4.078, 11.109], [7.976, 1.061, 10.194], [8.797, 4.752, 7.492], [0.139, 5.213, 12.266], [0.929, 5.804, 9.797], [2.145, 7.383, 7.922], [10.11, 0.345, 8.614], [6.658, 5.111, 10.64], [2.476, 9.629, 11.884], [3.669, 3.418, 9.678], [0.971, 0.713, 7.851], [4.201, 2.12, 5.856], [4.209, 0.537, 5.494], [8.827, 8.846, 5.947], [4.657, 3.06, 12.148], [8.655, 10.398, 9.214], [0.707, 1.694, 6.568], [6.186, 9.282, 5.926], [2.077, 8.446, 6.689], [9.853, 7.606, 6.257], [4.667, 9.713, 6.314], [4.001, 10.073, 12.27], [6.141, 8.546, 9.748], [5.381, 7.808, 15.708], [6.695, 4.734, 9.065], [0.854, 7.152, 8.886], [8.375, 2.543, 10.817], [7.365, 2.613, 7.561], [5.087, 5.268, 10.99], [4.688, 10.034, 7.903], [3.549, 8.416, 9.844], [8.498, 5.629, 13.639], [0.93, 8.409, 9.946], [7.435, 8.774, 12.239], [10.065, 7.369, 7.883], [2.804, 2.816, 5.283], [7.881, 3.848, 8.479], [4.743, 10.413, 10.825], [10.041, 1.975, 13.404], [1.689, 9.894, 7.294], [1.978, 3.761, 7.56], [9.78, 3.403, 14.161], [7.289, 3.713, 11.353], [3.549, 8.567, 6.014], [7.71, 10.076, 7.95], [4.609, 7.582, 14.186], [1.4, 5.655, 11.372], [2.926, 2.761, 8.429], [8.186, 3.61, 5.264], [1.425, 3.113, 6.174], [7.44, 6.533, 10.845], [9.993, 4.995, 13.753], [6.428, 2.917, 17.834], [7.404, 8.181, 10.716], [9.47, 2.21, 11.917], [6.504, 0.805, 13.326], [2.268, 8.406, 10.858], [9.304, 6.249, 5.521], [7.235, 2.443, 5.939], [7.643, 9.903, 6.34], [7.726, 0.898, 5.648], [8.974, 3.332, 9.549], [2.539, 4.548, 11.646], [0.268, 4.088, 5.604], [0.856, 7.983, 5.705], [8.27, 4.86, 23.683], [1.454, 7.872, 19.572], [1.726, 3.108, 23.307], [7.345, 5.165, 16.074], [8.268, 1.361, 23.679], [0.254, 10.109, 21.922], [9.641, 8.358, 22.208], [4.104, 1.546, 20.115], [3.115, 7.218, 14.669], [0.252, 3.11, 21.92], [10.37, 8.203, 18.252], [6.823, 1.249, 19.67], [9.499, 4.68, 20.028], [2.977, 10.116, 21.724], [0.893, 10.119, 18.613], [1.727, 10.109, 23.31], [1.727, 6.607, 23.303], [6.977, 6.608, 23.311], [0.029, 1.049, 16.396], [6.972, 8.565, 17.175], [4.393, 8.36, 22.206], [2.553, 9.578, 19.748], [3.021, 8.361, 23.676], [5.244, 1.122, 18.394], [7.576, 6.789, 19.63], [3.426, 10.448, 18.224], [6.974, 3.108, 23.308], [0.519, 8.459, 16.322], [7.903, 3.197, 19.628], [0.33, 4.399, 18.567], [0.578, 1.36, 23.736], [3.171, 7.113, 17.47], [3.021, 4.858, 23.674], [9.64, 1.359, 22.208], [1.768, 1.023, 17.397], [5.83, 8.362, 23.736], [5.503, 3.108, 21.918], [4.219, 2.63, 14.998], [9.326, 1.445, 20.102], [4.577, 5.008, 16.019], [1.553, 6.897, 15.956], [2.979, 6.61, 21.72], [4.681, 8.853, 13.161], [5.505, 6.61, 21.921], [4.388, 1.358, 22.208], [0.58, 4.861, 23.733], [9.333, 8.425, 20.09], [8.228, 10.109, 21.725], [6.976, 10.109, 23.308], [9.639, 4.859, 22.208], [8.271, 8.359, 23.681], [3.036, 3.293, 19.606], [0.58, 8.356, 23.734], [2.89, 6.404, 19.525], [8.247, 10.285, 19.68], [6.87, 8.73, 19.338], [3.973, 8.196, 20.076], [1.299, 2.542, 18.748], [6.958, 4.912, 19.746], [8.227, 6.609, 21.725], [0.255, 6.608, 21.914], [5.829, 4.859, 23.733], [6.015, 10.242, 17.263], [2.666, 4.62, 17.839], [4.392, 4.858, 22.204], [5.827, 1.358, 23.734], [2.974, 3.104, 21.721], [3.02, 1.36, 23.684], [5.946, 6.871, 18.018], [8.225, 3.112, 21.724], [8.77, 9.78, 17.681], [5.507, 10.11, 21.915], [6.877, 5.256, 14.363], [1.104, 1.66, 13.398], [7.613, 3.357, 16.587], [3.885, 0.861, 13.233], [4.71, 6.56, 16.858], [9.249, 0.591, 13.934], [3.452, 3.674, 16.47], [4.209, 4.895, 20.068], [0.45, 5.705, 14.831], [0.559, 6.227, 17.708], [9.032, 0.286, 16.013], [7.783, 9.286, 15.229], [3.809, 2.425, 17.707], [7.67, 10.008, 13.548], [6.656, 3.442, 14.272], [8.544, 7.186, 17.928], [5.551, 6.367, 13.65], [1.962, 2.875, 15.875], [5.375, 2.281, 13.587], [1.617, 4.875, 20.052], [2.507, 0.269, 15.624], [2.563, 1.566, 14.51], [8.995, 3.502, 17.809], [7.902, 1.632, 16.004]]}, "structure_after_r2SCAN": {"cell_angstrom": [10.5, 10.5, 29.0], "elements": "O O O Si O O Si Si O O O O O O Si O O Si Si O O O Si O O Si Si Si Si O O O Si Si O O O O O O O O O Si O Si O O O O O O Si Si Si O Si O Si O Si O O Si O Si Si O O O O O O O Hf O O O Hf O O O Hf O O O O Hf Hf Hf O Hf Hf Hf O Hf Hf O Hf O Hf Hf O O O Hf Hf O O O O O Hf O O O Hf O O O Hf Hf O Hf O Hf Hf O O O O O O O O O Hf O O O O O O O Ti O Ti O Ge O Ge O O O Ti O O Ti O O O O Ti O O Ti O O", "tags": "001010111011001110000110000011110101011110001100110011000111111100001100212122211211121222112121112111212212211112122212222121111112221122221212111111111111111111111111", "positions_angstrom": [[1.993, 1.491, 8.858], [4.124, 2.274, 7.462], [2.099, 7.164, 11.757], [9.264, 4.665, 5.937], [8.638, 9.017, 10.073], [5.684, 2.677, 5.43], [4.742, 9.5, 9.505], [3.948, 4.16, 11.088], [7.959, 1.083, 10.189], [8.797, 4.752, 7.492], [0.122, 5.337, 12.302], [0.921, 5.831, 9.82], [2.145, 7.383, 7.922], [10.11, 0.345, 8.614], [6.63, 5.17, 10.593], [2.351, 9.78, 11.826], [3.636, 3.427, 9.693], [0.971, 0.713, 7.851], [4.201, 2.12, 5.856], [4.209, 0.537, 5.494], [8.827, 8.846, 5.947], [4.633, 3.195, 12.17], [8.648, 10.414, 9.218], [0.707, 1.694, 6.568], [6.186, 9.282, 5.926], [2.077, 8.446, 6.689], [9.853, 7.606, 6.257], [4.667, 9.713, 6.314], [3.865, 10.259, 12.227], [6.085, 8.647, 9.814], [5.142, 8.07, 15.669], [6.705, 4.776, 9.026], [0.854, 7.152, 8.886], [8.317, 2.58, 10.805], [7.365, 2.613, 7.561], [5.055, 5.342, 10.915], [4.688, 10.034, 7.903], [3.496, 8.516, 9.856], [8.39, 5.819, 13.555], [0.887, 8.436, 9.912], [7.359, 8.86, 12.267], [10.065, 7.369, 7.883], [2.804, 2.816, 5.283], [7.881, 3.848, 8.479], [4.638, 10.564, 10.791], [9.924, 2.155, 13.422], [1.689, 9.894, 7.294], [1.978, 3.761, 7.56], [9.644, 3.591, 14.145], [7.235, 3.764, 11.309], [3.549, 8.567, 6.014], [7.71, 10.076, 7.95], [4.394, 7.792, 14.157], [1.384, 5.748, 11.4], [2.926, 2.761, 8.429], [8.186, 3.61, 5.264], [1.425, 3.113, 6.174], [7.391, 6.6, 10.828], [9.876, 5.177, 13.743], [6.104, 3.272, 17.788], [7.355, 8.252, 10.749], [9.399, 2.31, 11.916], [6.394, 0.978, 13.293], [2.203, 8.508, 10.847], [9.304, 6.249, 5.521], [7.235, 2.443, 5.939], [7.643, 9.903, 6.34], [7.726, 0.898, 5.648], [8.965, 3.341, 9.547], [2.53, 4.65, 11.655], [0.268, 4.088, 5.604], [0.856, 7.983, 5.705], [7.894, 5.257, 23.637], [1.111, 8.27, 19.521], [1.35, 3.504, 23.261], [7.128, 5.524, 16.002], [7.892, 1.758, 23.632], [-0.122, 10.505, 21.875], [9.265, 8.754, 22.162], [3.739, 1.914, 20.07], [2.897, 7.446, 14.647], [-0.124, 3.506, 21.873], [10.046, 8.571, 18.188], [6.479, 1.605, 19.622], [9.138, 5.079, 19.963], [2.601, 10.512, 21.677], [0.561, 10.502, 18.544], [1.35, 10.505, 23.263], [1.351, 7.004, 23.256], [6.601, 7.005, 23.264], [-0.27, 1.432, 16.343], [6.645, 8.924, 17.146], [4.017, 8.757, 22.159], [2.203, 9.98, 19.711], [2.645, 8.757, 23.629], [4.915, 1.458, 18.357], [7.246, 7.134, 19.578], [3.105, 10.81, 18.192], [6.597, 3.504, 23.261], [0.266, 8.761, 16.266], [7.546, 3.572, 19.574], [-0.011, 4.76, 18.513], [0.202, 1.756, 23.689], [2.919, 7.447, 17.437], [2.645, 5.254, 23.627], [9.264, 1.755, 22.161], [1.46, 1.377, 17.333], [5.453, 8.759, 23.689], [5.126, 3.504, 21.871], [4.088, 2.821, 15.019], [8.975, 1.836, 20.048], [4.351, 5.278, 16.025], [1.309, 7.192, 15.962], [2.603, 7.007, 21.673], [4.526, 9.043, 13.121], [5.129, 7.007, 21.874], [4.012, 1.754, 22.161], [0.204, 5.258, 23.687], [9.008, 8.823, 20.041], [7.852, 10.505, 21.678], [6.6, 10.505, 23.261], [9.262, 5.256, 22.162], [7.895, 8.755, 23.635], [2.692, 3.673, 19.552], [0.204, 8.752, 23.688], [2.529, 6.805, 19.496], [7.925, 10.658, 19.639], [6.538, 9.108, 19.283], [3.608, 8.594, 20.035], [0.974, 2.903, 18.674], [6.595, 5.269, 19.722], [7.851, 7.005, 21.679], [-0.121, 7.004, 21.867], [5.452, 5.255, 23.686], [5.689, 10.61, 17.173], [2.276, 4.952, 17.689], [4.016, 5.255, 22.157], [5.451, 1.754, 23.688], [2.598, 3.501, 21.674], [2.643, 1.757, 23.637], [5.653, 7.212, 18.004], [7.848, 3.509, 21.677], [8.459, 10.133, 17.641], [5.131, 10.506, 21.868], [6.743, 5.535, 14.279], [0.98, 1.833, 13.378], [7.277, 3.691, 16.53], [3.761, 1.034, 13.21], [4.447, 6.844, 16.83], [9.088, 0.81, 13.964], [3.17, 3.992, 16.412], [3.839, 5.286, 20.0], [0.253, 5.923, 14.862], [0.254, 6.597, 17.703], [8.74, 0.632, 16.0], [7.552, 9.563, 15.216], [3.514, 2.796, 17.692], [7.559, 10.179, 13.514], [6.501, 3.714, 14.295], [8.233, 7.549, 17.885], [5.349, 6.588, 13.617], [1.769, 3.133, 15.73], [5.282, 2.456, 13.65], [1.271, 5.24, 19.974], [2.256, 0.519, 15.626], [2.444, 1.766, 14.472], [8.655, 3.861, 17.751], [7.59, 1.95, 15.975]]}, "run_times": ["melt and quench of 2 cells with the learned potential PET-MAD, 64 runs (168 atoms): 2,078 to 5,121 s each on 4 vCPUs (AMD EPYC, Intel Xeon).", "r²SCAN relaxation, 128 runs (168 atoms): 101 to 669 s each on 16 vCPUs (AMD EPYC, Intel Xeon).", "HSE06 single point, 4 runs (168 atoms): 376 to 597 s each on 16 vCPUs (AMD EPYC)."]}